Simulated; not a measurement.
{"formula": "SbO2", "space_group": "Pna2_1", "property": "relaxed structure and ground state", "method": {"name": "vdW-DF-cx", "program": "VASP 6.6.1", "in_general": "The crystal is relaxed with density functional theory in VASP, a plane-wave PAW code, using vdW-DF-cx, a nonlocal van der Waals functional, with spin. DFT starts from a learned potential's guess (PET-MAD or PET-OMat) where that lies near the starting structure, and from the starting structure too where the guess goes far. A few collinear magnetic orders are tried wherever a moment survives, and the relaxation keeps the starting symmetry unless such an order lowers it. All this is at 0 K, for perfectly ordered crystals, without zero-point energy, spin–orbit coupling or a Hubbard U. VASP gives the energies, forces and stresses, and our own optimiser moves the atoms and the cell, with the stress corrected for the finite cutoff.", "caveats": ["This is the usual orthorhombic Sb₂O₄. An early report has it as cubic."]}, "structure": {"cell": {"a": 5.471, "b": 4.842, "c": 11.821}, "sites": [["Sb", "4a", 0.0272, 0.03, 0], ["Sb", "4a", 0.1264, 0.5019, 0.2477], ["O", "4a", 0.0744, 0.8092, 0.8065], ["O", "4a", 0.1458, 0.6653, 0.4063], ["O", "4a", 0.1637, 0.3061, 0.688], ["O", "4a", 0.1833, 0.343, 0.0928]], "relaxed_in": "vdW-DF-cx", "starting_structure": "a measured one from the Crystallography Open Database", "before_relaxation": {"space_group": "Pna2_1", "cell": {"a": 5.434, "b": 4.809, "c": 11.779}, "sites": [["Sb", "4a", 0.0225, 0.0358, 0], ["Sb", "4a", 0.1273, 0.5008, 0.2483], ["O", "4a", 0.0822, 0.7979, 0.8052], ["O", "4a", 0.1482, 0.668, 0.4076], ["O", "4a", 0.1512, 0.2946, 0.6912], ["O", "4a", 0.1825, 0.3428, 0.0952]]}}, "values": {"volume_Å3_per_atom": 13.05, "density_g_per_cm3": 6.52, "formation_energy_eV_per_atom": -1.426, "band_gap_eV": 2.1, "least_direct_gap_eV": 2.12, "magnetic_order": "none"}, "measured": ["Measured at an unlisted temperature: a = 5.434 Å, b = 4.809 Å and c = 11.779 Å (Amador et al., Inorganic Chemistry, 1988; COD 9012516). The relaxed volume is 1.7% larger. In the measured cell, the relaxed fractional coordinates put every atom within 0.10 Å of its measured place."], "notes_on_the_results": {"notes": ["Relaxed SbO₂: space group Pna2_1, 24 atoms in the primitive cell, 13.05 Å³ per atom, 6.52 g/cm³", "Neighbours: Sb1 has 7 O (4 at 2.06 to 2.26, 1 at 2.54 and 2 at 2.95 to 3.00 Å). Sb2 has 6 O at 1.97 to 2.04 Å [SbO₆ octahedron, angles 80 to 101°]. O1 has 3 Sb (1 at 1.99, 1 at 2.01 and 1 at 2.54 Å, the nearest two 133° apart). O2 has 3 Sb (1 at 2.04, 1 at 2.07 and 1 at 2.20 Å). O3 has 4 Sb (2 at 1.97 to 2.00 and 2 at 2.95 to 3.00 Å, the nearest two 133° apart). O4 has 3 Sb (1 at 2.01, 1 at 2.06 and 1 at 2.26 Å). The shortest Sb–Sb distance is 3.47 Å.", "Formation energy: −1.426 eV per atom, from rhombohedral Sb (space group R-3m) and O₂ molecules.", "Magnetism: no moments survive from a start with parallel spins.", "Band gap (vdW-DF-cx): 2.10 eV, indirect, from Γ to a point near k = (0, 0, 0.33). At their nearest, the two edges' k-points lie 0.18 Å⁻¹ apart. The least direct gap is 2.12 eV, at a point near k = (0, 0, 0.16). Here k is in the reciprocal axes of the conventional cell."]}, "run_times": {"this_calculation": ["VASP, vdW-DF-cx single point, 2 runs (24 atoms): 2.8 min (64 k-points) and 13 min (18 k-points, spin-polarised, light settings) on 32 vCPUs.", "The learned potential PET-OMat, finite-difference Hessian to precondition DFT's relaxation (24 atoms): 10 s on 4 vCPUs (Intel Xeon).", "VASP, vdW-DF-cx relaxation (24 atoms, 18 k-points, 4 steps): 5.2 min on 32 vCPUs (Intel Xeon).", "VASP, vdW-DF-cx single point with band energies (24 atoms, 32 k-points, bands at 90 k-points): 7.7 min on 32 vCPUs (Intel Xeon).", "Together these used 15 vCPU-hours."]}}